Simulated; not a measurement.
{"reaction": "Ba(tfac)2 → Ba(tfac) + tfac", "what": "Loss of tfac from bis(trifluoroacetylacetonato)barium as a radical, in the gas", "ligands": {"tfac": "trifluoroacetylacetonato"}, "about": "Each species is calculated as one uncharged molecule in vacuum, in its lowest form found, whatever its form in a real solid, liquid or vapour. Molecules are chosen to fill series, and some have never been made.", "series": ["Loss of tfac from M(tfac)2 as a radical, in the gas", "Loss of X from BaX2 as a radical, in the gas"], "method": {"program": "The DFT code, in Gaussian basis sets, with all electrons and scalar relativity (X2C).", "structures": "Shapes, conformers and spins were searched with the learned potential OrbMol-v2. The lowest few of each spin were then relaxed in PBE0-D3(BJ), which also gave the harmonic vibrations. That used x2c-TZVPPall on C and H, and the energies' basis on other atoms.", "energies": "Single points on those structures, each with a search for lower electronic states, in x2c-TZVPPall (quadruple zeta from K on) with added diffuse functions, and with no counterpoise correction. Open shells are unrestricted, and so is a singlet where that lowers it. Each species has the spin that is lowest in ωB97M-V, which is the main method. ωB97M(2) is a double hybrid.", "CCSD(T)": "On restricted Hartree–Fock orbitals, in x2c-TZVPPall, plus MP2's change on going to x2c-QZVPPall with added diffuse functions. Hf to Hg instead have cc-pwCVTZ-PP and cc-pwCVQZ-PP, with core potentials. The valence is correlated, with any shells just under it, and the rest is frozen. It isn't extrapolated to a complete basis.", "thermal_terms": "An ideal gas at 1 bar, of rigid rotors with PBE0-D3(BJ)'s unscaled harmonic vibrations. The entropy of modes under about 100 cm⁻¹ is damped by Grimme's formula. Only one conformer counts, so entropies and free energies of floppy molecules are rough. All the methods share these terms, and the spin–orbit shift.", "charges_and_bond_orders": "Intrinsic charges and spin populations come from the DFT code's own form of intrinsic atomic orbitals, and bond orders are Wiberg–Mayer indices in similar orbitals.", "spin_orbit_coupling": "Its shift is that of self-consistent two-component PBE0, in a triple-zeta basis with spin–orbit core potentials on heavy atoms. A light degenerate radical has its first-order lowering instead, and a free F, Cl or Br atom has its hydride's shift plus that lowering (an atom's from the DFT code's built-in PBE atom)."}, "check_against_measurements": "This reaction counts as unchecked, as the check had too few cases like it. On 36 measured main-group bond enthalpies (nearly all to H, halogens or alkyls, and none of them to Ga or In), ωB97M-V is off by a mean of 10 kJ/mol (3.1%), and passes the marks that were set beforehand.", "check_of_the_search": "Of 139 random reactions that were searched again, with 2.5 times the effort and other random starts, 0 of 263 species and 2 of 32 saddles came out over 4 kJ/mol lower. The largest fall in a barrier was 41 kJ/mol (13%). The reaction enthalpies moved by a mean of 0.1 kJ/mol (0.04%). That leaves out 1 whose repeat hadn't ended.", "products_less_reactants": {"enthalpy_at_298_K_kJ_per_mol": {"ωB97M-V": 496.0, "PBE0-D3(BJ)": 470.9, "r²SCAN-D4": 463.3, "ωB97M(2)": 500.5, "CCSD(T)": 489.9}, "agreement": "The 5 values agree on its sign. They span 37 kJ/mol, or 8% of ωB97M-V's.", "its_parts_kJ_per_mol": {"ωB97M-V electronic energy": 510.7, "spin–orbit shift": -0.4, "PBE0-D3(BJ) zero-point energy": -11.4, "heating to 298 K": -2.8}, "PBE0-D3(BJ)_entropy_at_298_K_J_per_mol_K": 181, "ωB97M-V_Gibbs_energy_at_1_bar_kJ_per_mol": {"298 K": 442, "500 K": 400, "700 K": 358}, "D3(BJ)_dispersion's_part_of_PBE0's_value_kJ_per_mol": 8.3}, "the_broken_bond_in_PBE0-D3(BJ)": {"ligand": "tfac", "binds": "by 2 of its 2 possible donor atoms", "distances_Å": {"Ba–O": [2.535, 2.554]}, "sum_of_those_bonds'_orders": 0.24, "ligand's_intrinsic_charge_e": -0.94, "ligand's_Bader_charge_e": -0.86, "electronic_energy_to_part_the_unrelaxed_fragments_kJ_per_mol": 543, "their_relaxation_afterwards_kJ_per_mol": {"the rest": -13, "the ligand": -45}}, "ceilings_on_the_rate": {"method": "A rough ceiling, as no path was searched: the equilibrium constant, times the rate at which the two products would rejoin if every collision of hard spheres 5 Å across did so, and at most kT/h. A barrier to rejoining, a change of spin or the need to line up makes the real rate lower, perhaps by powers of ten. It's the forward rate alone, in the high-pressure limit, so a small molecule at a reactor's pressure can be far slower, and a surface far faster. The rates aren't checked against measurements, and an error of 10 kJ/mol changes one 8-fold at 300 °C. The methods share their entropies, whose error can be tenfold too, and isn't in the spread.", "200 °C": {"log10_of_the_rate_per_s": {"ωB97M-V": -35.2, "PBE0-D3(BJ)": -32.5, "r²SCAN-D4": -31.6, "ωB97M(2)": -35.7, "CCSD(T)": -34.6}, "spread_across_methods_in_powers_of_ten": 4.1, "in_ωB97M-V": {"set_by": "the products' parting", "ΔH_kJ_per_mol": 494, "log10_of_the_prefactor_of_exp(−ΔH/RT)_per_s": 19.4}}, "300 °C": {"log10_of_the_rate_per_s": {"ωB97M-V": -25.5, "PBE0-D3(BJ)": -23.2, "r²SCAN-D4": -22.5, "ωB97M(2)": -25.9, "CCSD(T)": -25.0}, "spread_across_methods_in_powers_of_ten": 3.4, "in_ωB97M-V": {"set_by": "the products' parting", "ΔH_kJ_per_mol": 493, "log10_of_the_prefactor_of_exp(−ΔH/RT)_per_s": 19.4}}, "400 °C": {"log10_of_the_rate_per_s": {"ωB97M-V": -18.7, "PBE0-D3(BJ)": -16.7, "r²SCAN-D4": -16.2, "ωB97M(2)": -19.0, "CCSD(T)": -18.2}, "spread_across_methods_in_powers_of_ten": 2.9, "in_ωB97M-V": {"set_by": "the products' parting", "ΔH_kJ_per_mol": 492, "log10_of_the_prefactor_of_exp(−ΔH/RT)_per_s": 19.5}}}, "species": [{"species": "Ba(tfac)2", "name": "bis(trifluoroacetylacetonato)barium", "formula": "C10H8BaF6O4", "spin": "singlet", "starts_relaxed": {"by the learned potential": 32, "by DFT, until clearly higher": 3}, "in_PBE0-D3(BJ)": {"bonds_to_the_centre": [{"ligand": "tfac", "count": 2, "binds": "by 2 of its 2 possible donor atoms", "distances_Å": {"Ba–O": [2.535, 2.554]}, "sum_of_those_bonds'_orders": 0.24, "ligand's_intrinsic_charge_e": -0.94}], "angles_degrees": {"O–Ba–O": [69, 123, 131, 144]}, "centre's_charge_e": {"intrinsic": 1.89, "Bader": 1.73}, "dipole_moment_D": 3.26, "highest_filled_level_eV": -7.01, "orbital_gap_eV": 5.11, "zero_point_energy_kJ_per_mol": 466.1, "entropy_at_298_K_J_per_mol_K": 691, "strongest_harmonic_infrared_bands_[cm⁻¹,km/mol]": [[1182, 487], [1322, 801], [1531, 677], [1575, 548], [1682, 1360]], "atoms_Å": "Ba 0.000 0.000 0.000; F 3.985 0.231 -4.415; C 2.770 0.570 -3.975; F 2.685 1.903 -4.020; F 1.879 0.078 -4.842; C 2.458 0.065 -2.553; O 1.317 0.391 -2.153; C 3.439 -0.666 -1.898; C 3.309 -1.197 -0.595; C 4.464 -1.970 -0.025; O 2.293 -1.074 0.131; H 4.367 -0.841 -2.420; H 4.125 -2.976 0.230; H 5.309 -2.035 -0.706; H 4.782 -1.496 0.906; F -4.964 -1.305 0.815; C -4.305 -1.177 1.971; F -5.168 -0.696 2.871; F -3.949 -2.402 2.372; C -3.055 -0.299 1.774; O -2.256 -0.761 0.927; C -2.956 0.862 2.529; C -1.876 1.771 2.465; C -1.917 2.985 3.349; O -0.873 1.643 1.721; H -3.760 1.086 3.211; H -1.846 3.879 2.726; H -2.818 3.037 3.957; H -1.040 2.979 3.999"}}, {"species": "Ba(tfac)", "name": "(trifluoroacetylacetonato)barium", "formula": "C5H4BaF3O2", "spin": "doublet", "⟨S²⟩_in_ωB97M-V": 0.775, "starts_relaxed": {"by the learned potential": 24, "by DFT, until clearly higher": 1}, "in_PBE0-D3(BJ)": {"bonds_to_the_centre": [{"ligand": "tfac", "count": 1, "binds": "by 2 of its 2 possible donor atoms", "distances_Å": {"Ba–O": [2.263, 2.266]}, "sum_of_those_bonds'_orders": 0.64, "ligand's_intrinsic_charge_e": -1.93}], "angles_degrees": {"O–Ba–O": [80]}, "centre's_charge_e": {"intrinsic": 1.93, "Bader": 1.53}, "centre's_intrinsic_spin_population": 0.0, "dipole_moment_D": 11.24, "highest_filled_level_eV": -3.22, "orbital_gap_eV": 1.53, "zero_point_energy_kJ_per_mol": 228.0, "entropy_at_298_K_J_per_mol_K": 456, "strongest_harmonic_infrared_bands_[cm⁻¹,km/mol]": [[1095, 278], [1167, 270], [1222, 350], [1342, 178], [1368, 174]], "atoms_Å": "Ba 0.000 0.000 0.000; F -5.432 -0.403 -1.503; C -4.187 -0.882 -1.638; F -3.897 -0.837 -2.960; F -4.245 -2.200 -1.334; C -3.175 -0.158 -0.815; O -1.950 -0.640 -0.954; C -3.549 0.911 -0.001; C -2.732 1.680 0.819; C -3.290 2.798 1.636; O -1.424 1.491 0.941; H -4.599 1.170 -0.009; H -3.090 2.631 2.700; H -4.365 2.908 1.498; H -2.805 3.744 1.372"}}, {"species": "tfac", "name": "the neutral radical of the trifluoroacetylacetonato ligand", "formula": "C5H4F3O2", "smiles": "CC(=O)C=C([O])C(F)(F)F", "spin": "doublet", "⟨S²⟩_in_ωB97M-V": 0.773}], "run_times": ["search over shapes, conformers and spins, with the learned potential OrbMol-v2, 3 runs (14 to 29 atoms): 53 to 101 s each on 4 vCPUs (AMD EPYC, Intel Xeon).", "PBE0-D3(BJ) relaxations and vibrations, in the DFT code (29 atoms): 1,140 s on 16 vCPUs (AMD EPYC).", "single points in four functionals, with PBE0's charges and bond orders, in the DFT code (29 atoms): 373 s on 16 vCPUs (AMD EPYC).", "PBE0-D3(BJ) relaxations and vibrations, in the DFT code, 2 runs (14 to 15 atoms): 89 to 625 s each on 8 vCPUs (AMD EPYC).", "single points in four functionals, with PBE0's charges and bond orders, in the DFT code, 2 runs (14 to 15 atoms): 87 to 373 s each on 8 vCPUs (AMD EPYC).", "PBE0 single points without and with spin–orbit coupling, in the DFT code (29 atoms): 44 s on 16 vCPUs (AMD EPYC).", "CCSD(T) in a triple-zeta basis, and MP2 in a quadruple-zeta one, in the DFT code, 2 runs (15 to 29 atoms): 86 to 150 s each on one H200.", "PBE0 single points without and with spin–orbit coupling, in the DFT code (15 atoms): 194 s on 8 vCPUs (AMD EPYC).", "PBE0 single points without and with spin–orbit coupling, in the DFT code (14 atoms): 181 s on 4 vCPUs (AMD EPYC).", "CCSD(T) in a triple-zeta basis, and MP2 in a quadruple-zeta one, in the DFT code, in which at least one calculation stopped for want of memory (14 atoms): 217 s on 16 vCPUs (AMD EPYC).", "CCSD(T) in a triple-zeta basis, and MP2 in a quadruple-zeta one, in the DFT code (14 atoms): 1,114 s on 32 vCPUs (AMD EPYC).", "PBE0-D3(BJ) single points of the two unrelaxed fragments, in the DFT code (15 atoms): 32 s on 16 vCPUs (AMD EPYC)."]}